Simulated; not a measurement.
{"formula": "SrPd6As4", "space_group": "P-6m2", "property": "Bader charges", "method": {"name": "r²SCAN, with Bader's analysis of the density", "program": "our DFT code", "known_error": "In our tests on over 100 crystals, our DFT code's and VASP's mean charges of an element differed by 0.01 e in the median, and by about 0.3 e at most, in perchlorates, where our DFT code's match a calculation with all the electrons."}, "notes": ["Sites are numbered by element in the order of the structure's list, and are given only where an element's atoms differ by 0.05 e or more.", "A Bader charge is not an oxidation state: in a salt it's usually smaller, and in an alloy it also counts how the atoms share the space.", "Our own script averages the atoms' charges, and gives any maximum of the density on a bond between two like atoms of a non-metal or metalloid to those atoms.", "Electrons between the atoms, as in an electride, count as an atom's unless the density has a maximum there."], "structure": {"cell": {"a": 7.365, "c": 4.047}, "sites": [["Sr", "1a", 0, 0, 0], ["Pd", "3j", 0.5373, 0.4627, 0], ["Pd", "3k", 0.2012, 0.7988, 0.5], ["As", "1c", "1/3", "2/3", 0], ["As", "3k", 0.8113, 0.1887, 0.5]], "relaxed_in": "r²SCAN", "starting_structure": "a calculated one from the Alexandria database"}, "values": {"mean_charges_e": {"Sr": 1.39, "Pd": -0.14, "As": -0.14}, "charges_of_unlike_sites_e": {"Pd1": -0.05, "Pd2": -0.23, "As1": -0.01, "As2": -0.18}, "mean_basin_volumes_Å3": {"Sr": 17.1, "Pd": 17.1, "As": 17.6}}, "ground_state": {"method": "r²SCAN", "program": "our DFT code", "energy_above_hull_meV_per_atom": 50, "magnetic_order": "none"}, "run_times": {"this_property": ["Our DFT code, r²SCAN single point with Bader charges (11 atoms, 588 k-points): 39 s on 4 vCPUs (AMD EPYC)."]}}